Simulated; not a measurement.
{"formula": "Ru0.733Rh0.267Al", "space_group": "Pm-3m", "property": "random alloy", "of": {"alloy": "Ru1-xRhxAl", "x": 0.267}, "method": {"name": "r²SCAN on a special quasirandom cell of 60 atoms, at 0 K and without the entropy of mixing", "program": "The DFT code, and icet 4.0 for the arrangement", "known_error": "We have no test on such alloys, and in our tests on eight alloys of two metals, the mixing energy missed the measured or fitted one by 17 meV per atom on average, and by 48 in Cu–Au."}, "notes": ["Neither end member was found to have moments, and the cell was calculated without spin.", "The distances are means over each shared site's 8 nearest atoms.", "The formation energy is relative to hcp Ru, fcc Rh and fcc Al.", "Our list of phases has no other structure of this formula, so none was compared."], "structure": {"cell": {"a": 2.98}, "sites": [[{"Ru": 0.733, "Rh": 0.267}, "1a", 0, 0, 0], ["Al", "1b", 0.5, 0.5, 0.5]], "relaxed_in": "r²SCAN", "starting_structure": "one between the relaxed RuAl and RhAl, both begun in the structure of RuAl, which is a measured one from the Crystallography Open Database"}, "values": {"mixing_energy_meV_per_atom": -25.1, "interaction_parameter_eV_per_shared_site": -0.257, "formation_energy_eV_per_atom": -0.858, "density_g_per_cm3": 8.07, "volume_Å3_per_atom": 13.23, "volume_above_vegards_law_percent": -0.1, "mean_nearest_neighbour_distances_Å": {"Ru–Al": 2.58, "Rh–Al": 2.59}}, "ground_state": {"method": "r²SCAN", "program": "dft", "energy_above_hull_meV_per_atom": 4}, "notes_on_the_results": {"notes": ["Among measured and predicted phases the hull is of RuRhAl2 (Fm-3m) and RuAl (Pm-3m), and lies 29 meV per atom below the end members in this structure, from which the mixing energy is taken.", "The mixing energy takes the end members on the cell's own k-points, and would be −25.5 meV per atom with them on their usual meshes. In our tests on small cells of metals, the k-points left errors of up to 4 meV per atom in the mixing energy.", "The structure is the supercell's average, in RuAl's symmetry, and the atoms lie up to 0.03 Å from its sites. A learned potential took the relaxation's first steps, and DFT finished it."]}, "run_times": {"this_property": ["r²SCAN single point, 14 runs: from 3 s (2 atoms, 2,048 k-points, spin-polarised, light settings) to 24 s (2 atoms, 4,200 k-points) on 4 vCPUs, summing to 1.8 min.", "r²SCAN single point (60 atoms, 140 k-points): 3.7 min on 16 vCPUs (AMD EPYC).", "r²SCAN relaxation, 4 runs (2 atoms): from 5 s (3,456 k-points, 5 steps) to 22 s (3,456 k-points, 4 steps) on 4 vCPUs, summing to 47 s.", "r²SCAN relaxation (60 atoms, 60 k-points, 4 steps): 3.0 min on 16 vCPUs (AMD EPYC).", "r²SCAN single point with band energies, 2 runs (2 atoms, 13×13×13 k-mesh, bands at 288 k-points): 5 to 8 s each on 4 vCPUs.", "The learned potential PET-MAD, first guess at the structure, which DFT may not use (2 atoms): 10 s on 4 vCPUs (AMD EPYC).", "The learned potential PET-MAD, relaxations of the shaken end members, with the choice of their supercell (60 atoms): 38 s on 4 vCPUs (AMD EPYC).", "icet and the learned potential PET-MAD, search for a special quasirandom structure, and its relaxation to start DFT from (60 atoms): 34 s on 4 vCPUs (AMD EPYC).", "Together these used 2.1 vCPU-hours.", "Its runs, timed or not, include those on its pure end members."]}}